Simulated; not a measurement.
{"formula": "KLiPuCl6", "space_group": "P-31c", "property": "magnetic ground state among collinear orders", "method": {"name": "r²SCAN+rVV10", "program": "dft", "known_error": "On compounds of Ce, Yb and the actinides in our tests, it told rightly whether a magnet has a net moment or is an antiferromagnet in 29 of 41, and gave moments to 30 of 43 that have no magnetic order."}, "notes": ["The moments are spins alone, and a site's is that within a sphere whose radius is about 0.4 of its atom's shortest bond.", "The values with spin–orbit coupling rest on a further run, with no atom moved and the spins started along c. All the others leave it out. A small change in an actinide's spin doesn't show that the coupling matters little.", "A partly filled 5f shell has several states in r²SCAN, and a calculation can end in one that is up to 0.1 eV per atom above the lowest, with another gap and another ranking of the magnetic orders.", "The moments on plutonium are the spins alone, without the orbital moment, which opposes the spin and is usually as large or larger. The real moments on plutonium, and their order, may be quite different, or they may vanish.", "r²SCAN puts the filled 5f levels of plutonium too high and the empty ones too low, so the real gap may be much wider than r²SCAN's, as it was by 1.5 to 2 eV in our tests of three dioxides."], "caution": "Some of these results are doubtful; see the notes after them.", "values": {"magnetic_order": "antiferromagnetic", "kind_of_order_is_decided_in_this_method": false, "net_moment_μB_per_formula_unit": 0.0, "site_moments_μB": {"Pu": [3.85, -3.85]}, "with_spin_orbit": {"sizes_of_spin_moments_μB": {"Pu": 3.66}}, "without_it_on_the_same_k_points": {"sizes_of_spin_moments_μB": {"Pu": 3.85}}, "list_of_orders_from_another_structure_or_filling": [{"order": "the ground state's order (spins opposed in 2/3 of the Pu–Pu pairs at 6.70 Å and 2/3 at 7.67 Å)", "energy_meV_per_magnetic_atom": -217}, {"order": "spins opposed in 2/3 of the Pu–Pu pairs at 6.70 Å and half at 7.67 Å", "energy_meV_per_magnetic_atom": -217}, {"order": "spins opposed in 2/3 of the Pu–Pu pairs at 6.70 Å and 1/3 at 7.67 Å", "energy_meV_per_magnetic_atom": -211}, {"order": "parallel spins", "energy_meV_per_magnetic_atom": 0}]}, "structure": {"cell": {"a": 6.702, "c": 13.218}, "sites": [["K", "2b", 0, 0, 0], ["Li", "2c", "1/3", "2/3", 0.25], ["Pu", "2d", "2/3", "1/3", 0.25], ["Cl", "12i", -0.0048, 0.3653, 0.6393]], "relaxed_in": "r²SCAN+rVV10", "starting_structure": "a calculated one from the Alexandria database"}, "ground_state": {"method": "r²SCAN+rVV10", "program": "dft", "energy_above_hull_meV_per_atom": 14}, "notes_on_the_results": {"notes": ["By their coarse meshes of k-points, the list's energies can be several meV off.", "The runs in the list of orders had another structure, spin state or filling of the orbitals than the ground state, so their energies don't measure the coupling of its spins.", "Spins are opposed in 2/3 of the Pu–Pu pairs at 6.70 Å and in 2/3 at 7.66 Å. The spins form alternating (110) layers, 3.4 Å apart. With its spins parallel, the net moment is 4.00 μB per formula unit, which counts the spin outside the spheres too.", "This is the lowest state found from six collinear starts. The list's distances and energies, per Pu, are from rougher runs with fewer k-points, on the structure relaxed from parallel spins. With the two compared states relaxed and with the full k-points, this state lies 222 meV per Pu below parallel spins. The list leaves out further states, from 0.0 up.", "In its magnetic order, a distortion strains the crystal by up to 1.0% and shifts atoms by up to 0.05 Å, which is averaged out in the structure that is given.", "Its orders lie further apart than couplings of spins could put them, mostly by their fillings of the 5f orbitals, so the order is in doubt."]}}